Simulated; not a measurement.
{"material": "Re on GaN(10-10)", "family": "contacts to nitride semiconductors", "design": {"semiconductor": "GaN", "face": "(10-10)", "contact": "Re"}, "name": "Re on GaN(10-10)", "semiconductor": "GaN", "semiconductor_face": "(10-10)", "contact": "Re", "contact_structure": "hcp", "contact_space_group": "P6_3/mmc", "spin": "none, so any magnetic order is left out", "terminating_element": null, "segregated_element": null, "method": "Periodic cells of alternating semiconductor and contact, each with two interfaces and its own orientation of the contact, which takes the strain. The learned potential PET-MAD chose each cell's endings and arrangement. Our DFT code then relaxed all but the semiconductor's middle in r²SCAN (PAW, 480 eV). A barrier joins r²SCAN's Fermi level to the bulk's HSE06 band edges through the electrostatic potential in that middle, with spin–orbit coupling in the valence edge. It and the interface energy are means of the cell's two interfaces. The interface energy is against the bulk semiconductor and the strained contact, whose strain energy is the learned potential's, at the chemical potentials given, which are in the middle of any range that is left free, and against the pure element for any added atoms. That with no reservoir has each cell at the potentials that favour it least, of those that the two crystals allow. A relaxation has settled once its forces are under 0.12 eV/Å and the next step promises under 0.03 eV, or once they are under 0.35 eV/Å and two steps have gained under 0.03 eV.", "check_against_measurements": {"summary": "This method failed its comparison with measurements on such contacts. Against published electron barriers of 13 contacts on GaN and AlN, it was 1.16 eV off (root mean square), though studies of n-type and p-type layers differ by more than that among themselves. Within one study, the difference between two contacts was 1.00 eV off, which is worse than the 0.42 eV of predicting none. AlGaN₂, BN, most compounds and interface energies are unchecked. That comparison came before the search was made to favour stoichiometric faces, and a rerun of most of its cases was still worse than predicting none. The calculated gaps of GaN and AlN are 3.15 and 5.61 eV, against a measured 3.43 (Liu et al., MRS Proceedings) and 6.02 (Physical Review B 82, 075208, 2010). So these values are this method's, and aren't known to be a real contact's.", "properties": {}}, "notes": ["with one cell, the barrier is that of the arrangement found, and another search could give a different one", "every interface is clean and at 0 K; the search lets the outer 3 to 4 Å of each crystal mix, which for a reactive metal can take up most or all of the contact, as that may be only 11 Å thick", "the search is short and can miss the lowest arrangement, and the barriers have no image lowering or band bending", "the k-mesh is shifted to leave out the zone's centre, so states at a band's very edge aren't sampled; a negative barrier means that the Fermi level lies in the band, and its size is rough", "VASP supplied the band edges' small steps from the k-mesh to the true extrema, and the spin–orbit shift", "in choosing the cells, any more or less N than a stoichiometric face has was priced at whichever end of the semiconductor's range of chemical potentials favours it least"], "electron_barrier_eV": 1.1, "hole_barrier_eV": 2.06, "hse06_band_gap_eV": 3.15, "interface_energy_J_per_m2": 2.55, "interface_energy_with_no_reservoir_J_per_m2": 2.55, "values_are": "means over the cells", "cells_without_a_result": 0, "barrier_standard_error_eV": 0.58, "barrier_standard_error_is": "from the difference between a cell's two interfaces", "chemical_potentials_against_the_elements_eV": {"Ga": -0.65, "N": -0.65, "Re": 0.0}, "cells": [{"contact_face": "(10-10)", "contact_strains_percent": [3.8, -2.8], "area_angstrom2": 49.7, "formula": "Ga47N47Re47", "electron_barrier_eV": 1.1, "hole_barrier_eV": 2.06, "interface_energy_J_per_m2": 2.55, "rough_electron_barriers_at_the_semiconductors_upper_and_lower_faces_from_the_field_in_its_middle_eV": [1.68, 0.52], "k_mesh": [6, 4, 1], "largest_force_eV_per_angstrom": 0.107, "relaxation_settled": true, "thickest_mixed_layer_angstrom": 0.0, "contact_atoms": 47, "contact_atoms_over_3.6_angstrom_from_the_semiconductors": 29, "structure_from_the_learned_potential": {"lattice_angstrom": [[0.0, 5.194, 0.0], [-9.565, 0.0, 0.0], [-4.623, 1.936, 36.12]], "species": ["Re", "Re", "Re", "Re", "Re", "Re", "Re", "Re", "Re", "Re", "Re", "Re", "Re", "Re", "Re", "Re", "N", "N", "Ga", "Ga", "N", "Ga", "Ga", "Ga", "N", "N", "Ga", "N", "N", "N", "N", "Ga", "Ga", "Ga", "Ga", "Ga", "N", "N", "Ga", "N", "N", "N", "N", "Ga", "Ga", "Ga", "Ga", "N", "Ga", "N", "Ga", "N", "Ga", "N", "Ga", "N", "Ga", "N", "Ga", "N", "Ga", "N", "Ga", "N", "Ga", "N", "Ga", "N", "Ga", "N", "Ga", "N", "Ga", "N", "Ga", "N", "Ga", "N", "Ga", "N", "Ga", "N", "Ga", "N", "Ga", "N", "Ga", "N", "Ga", "N", "Ga", "N", "Ga", "N", "Ga", "Ga", "N", "N", "N", "Ga", "N", "Ga", "Ga", "N", "Ga", "N", "Ga", "N", "N", "Ga", "Re", "Re", "Re", "Re", "Re", "Re", "Re", "Re", "Re", "Re", "Re", "Re", "Re", "Re", "Re", "Re", "Re", "Re", "Re", "Re", "Re", "Re", "Re", "Re", "Re", "Re", "Re", "Re", "Re", "Re", "Re"], "cartesian_positions_angstrom": [[-0.533, 1.61, -16.596], [-7.701, 2.878, -16.555], [-2.953, 0.304, -16.524], [-5.34, 4.181, -16.507], [-0.567, 4.228, -15.842], [-2.926, 2.892, -15.8], [-5.333, 1.598, -15.738], [-7.7, 0.264, -15.668], [-8.996, 2.419, -14.269], [-1.667, 0.991, -14.221], [-4.134, 4.726, -14.163], [-6.544, 3.435, -14.109], [-1.705, 3.694, -13.557], [-3.988, 2.031, -13.445], [-6.435, 0.786, -13.285], [-8.943, 4.996, -13.294], [-1.208, 0.099, -12.234], [-4.724, 0.454, -12.173], [-7.997, 2.686, -11.895], [-5.168, 3.427, -11.881], [-7.843, 0.7, -11.813], [-1.986, 2.084, -11.75], [-1.515, 5.008, -10.226], [-4.756, 0.156, -10.125], [-1.605, 3.063, -10.107], [-7.992, 3.231, -10.064], [-7.926, 5.183, -10.052], [-4.85, 3.374, -10.017], [-3.107, 0.628, -9.295], [-0.008, 0.558, -9.221], [-6.342, 0.694, -9.174], [-3.228, 2.598, -9.172], [-0.008, 2.507, -9.161], [-6.403, 2.631, -9.126], [-3.172, 5.188, -7.381], [-0.002, 5.157, -7.347], [-0.008, 3.203, -7.36], [-3.197, 3.232, -7.363], [-6.359, 5.203, -7.325], [-6.389, 3.252, -7.315], [-4.756, 0.646, -6.454], [-1.594, 0.626, -6.455], [-7.975, 0.632, -6.449], [-1.6, 2.58, -6.427], [-4.784, 2.601, -6.417], [-7.981, 2.587, -6.411], [-4.777, 0.004, -4.591], [-4.782, 3.243, -4.599], [-1.595, -0.002, -4.592], [-1.596, 3.236, -4.609], [-7.972, -0.0, -4.588], [-7.975, 3.24, -4.596], [-6.377, 2.599, -3.682], [-6.377, 0.642, -3.682], [-3.188, 2.599, -3.682], [-3.188, 0.642, -3.682], [0.0, 2.599, -3.682], [0.0, 0.642, -3.682], [-3.188, 0.002, -1.841], [-3.188, 3.239, -1.841], [0.0, 0.002, -1.841], [0.0, 3.239, -1.841], [-6.377, 0.002, -1.841], [-6.377, 3.239, -1.841], [-4.783, 2.599, -0.92], [-4.783, 0.642, -0.92], [-1.594, 2.599, -0.92], [-1.594, 0.642, -0.92], [-7.971, 2.599, -0.92], [-7.971, 0.642, -0.92], [-1.594, 0.002, 0.92], [-1.594, 3.239, 0.92], [-7.971, 0.002, 0.92], [-7.971, 3.239, 0.92], [-4.783, 0.002, 0.92], [-4.783, 3.239, 0.92], [-3.188, 2.599, 1.841], [-3.188, 0.642, 1.841], [0.0, 2.599, 1.841], [0.0, 0.642, 1.841], [-6.377, 2.599, 1.841], [-6.377, 0.642, 1.841], [0.0, 0.002, 3.682], [0.0, 3.239, 3.682], [-6.377, 0.002, 3.682], [-6.377, 3.239, 3.682], [-3.188, 0.002, 3.682], [-3.188, 3.239, 3.682], [-1.596, 2.594, 4.597], [-1.591, 0.633, 4.632], [-7.963, 2.598, 4.585], [-7.993, 0.645, 4.596], [-4.786, 2.599, 4.59], [-4.768, 0.649, 4.567], [-4.72, 5.197, 6.384], [-8.059, 5.202, 6.441], [-7.963, 3.259, 6.42], [-4.78, 3.253, 6.433], [-1.591, 3.238, 6.458], [-1.57, 5.199, 6.5], [-6.373, 0.719, 7.081], [-9.548, 2.552, 7.268], [-3.189, 2.6, 7.351], [-3.185, 0.654, 7.389], [-6.376, 2.669, 7.407], [-0.032, 0.607, 7.505], [-6.337, 0.212, 8.838], [-3.327, 3.349, 9.136], [-9.229, 2.687, 9.143], [-2.874, 0.126, 9.291], [-0.295, 0.904, 9.898], [-7.437, 2.355, 10.068], [-5.073, 3.574, 10.1], [-2.793, 2.34, 10.834], [-0.282, 3.478, 10.832], [-5.074, 0.924, 10.941], [-7.612, 4.938, 10.931], [-1.575, 0.278, 12.233], [-6.376, 2.9, 12.419], [-8.79, 1.609, 12.395], [-3.986, 4.153, 12.469], [-1.607, 2.902, 13.17], [-8.746, 4.172, 13.2], [-6.38, 0.328, 13.224], [-3.946, 1.552, 13.222], [-2.758, 4.847, 14.792], [-0.403, 0.924, 14.736], [-5.169, 3.539, 14.787], [-7.576, 2.243, 14.796], [-5.156, 0.94, 15.606], [-2.765, 2.253, 15.586], [-7.567, 4.835, 15.598], [-0.381, 3.509, 15.59], [-3.961, 4.192, 17.152], [-1.574, 0.284, 17.163], [-6.374, 2.892, 17.17], [-8.765, 1.577, 17.175], [-6.372, 0.299, 17.956], [-3.945, 1.593, 17.97], [-8.77, 4.171, 17.984], [-1.573, 2.872, 18.001]]}, "structure_relaxed_in_r2scan": {"lattice_angstrom": [[0.0, 5.194, 0.0], [-9.565, 0.0, 0.0], [-4.647, 1.982, 36.211]], "species": ["Re", "Re", "Re", "Re", "Re", "Re", "Re", "Re", "Re", "Re", "Re", "Re", "Re", "Re", "Re", "Re", "N", "N", "Ga", "Ga", "N", "Ga", "Ga", "Ga", "N", "N", "Ga", "N", "N", "N", "N", "Ga", "Ga", "Ga", "Ga", "Ga", "N", "N", "Ga", "N", "N", "N", "N", "Ga", "Ga", "Ga", "Ga", "N", "Ga", "N", "Ga", "N", "Ga", "N", "Ga", "N", "Ga", "N", "Ga", "N", "Ga", "N", "Ga", "N", "Ga", "N", "Ga", "N", "Ga", "N", "Ga", "N", "Ga", "N", "Ga", "N", "Ga", "N", "Ga", "N", "Ga", "N", "Ga", "N", "Ga", "N", "Ga", "N", "Ga", "N", "Ga", "N", "Ga", "N", "Ga", "Ga", "N", "N", "N", "Ga", "N", "Ga", "Ga", "N", "Ga", "N", "Ga", "N", "N", "Ga", "Re", "Re", "Re", "Re", "Re", "Re", "Re", "Re", "Re", "Re", "Re", "Re", "Re", "Re", "Re", "Re", "Re", "Re", "Re", "Re", "Re", "Re", "Re", "Re", "Re", "Re", "Re", "Re", "Re", "Re", "Re"], "cartesian_positions_angstrom": [[-0.534, 1.584, -16.608], [-7.682, 2.838, -16.583], [-2.922, 0.23, -16.548], [-5.317, 4.157, -16.535], [-0.509, 4.178, -15.851], [-2.894, 2.822, -15.836], [-5.319, 1.58, -15.751], [-7.654, 0.205, -15.685], [-9.001, 2.432, -14.264], [-1.664, 0.926, -14.237], [-4.121, 4.722, -14.208], [-6.517, 3.38, -14.147], [-1.715, 3.632, -13.57], [-3.961, 2.005, -13.433], [-6.452, 0.797, -13.294], [-8.923, 4.964, -13.331], [-1.207, 0.033, -12.289], [-4.802, 0.424, -12.156], [-7.946, 2.714, -11.908], [-5.13, 3.464, -11.921], [-7.874, 0.688, -11.829], [-1.96, 2.077, -11.732], [-1.51, 5.032, -10.246], [-4.767, 0.153, -10.12], [-1.599, 3.114, -10.076], [-7.986, 3.255, -10.053], [-7.934, 5.202, -10.058], [-4.837, 3.373, -10.015], [-3.118, 0.648, -9.289], [-0.009, 0.588, -9.217], [-6.352, 0.708, -9.165], [-3.227, 2.617, -9.184], [-0.005, 2.536, -9.167], [-6.395, 2.649, -9.137], [-3.175, 5.198, -7.394], [-0.006, 5.172, -7.359], [-0.004, 3.219, -7.348], [-3.197, 3.242, -7.355], [-6.362, 5.212, -7.333], [-6.388, 3.263, -7.308], [-4.757, 0.654, -6.451], [-1.597, 0.635, -6.454], [-7.977, 0.642, -6.445], [-1.6, 2.591, -6.435], [-4.784, 2.61, -6.422], [-7.98, 2.598, -6.415], [-4.777, 0.006, -4.597], [-4.782, 3.245, -4.595], [-1.596, 0.001, -4.599], [-1.596, 3.238, -4.606], [-7.973, 0.002, -4.594], [-7.974, 3.242, -4.592], [-6.377, 2.599, -3.682], [-6.377, 0.642, -3.682], [-3.188, 2.599, -3.682], [-3.188, 0.642, -3.682], [0.0, 2.599, -3.682], [0.0, 0.642, -3.682], [-3.188, 0.002, -1.841], [-3.188, 3.239, -1.841], [0.0, 0.002, -1.841], [0.0, 3.239, -1.841], [-6.377, 0.002, -1.841], [-6.377, 3.239, -1.841], [-4.783, 2.599, -0.92], [-4.783, 0.642, -0.92], [-1.594, 2.599, -0.92], [-1.594, 0.642, -0.92], [-7.971, 2.599, -0.92], [-7.971, 0.642, -0.92], [-1.594, 0.002, 0.92], [-1.594, 3.239, 0.92], [-7.971, 0.002, 0.92], [-7.971, 3.239, 0.92], [-4.783, 0.002, 0.92], [-4.783, 3.239, 0.92], [-3.188, 2.599, 1.841], [-3.188, 0.642, 1.841], [0.0, 2.599, 1.841], [0.0, 0.642, 1.841], [-6.377, 2.599, 1.841], [-6.377, 0.642, 1.841], [0.0, 0.002, 3.682], [0.0, 3.239, 3.682], [-6.377, 0.002, 3.682], [-6.377, 3.239, 3.682], [-3.188, 0.002, 3.682], [-3.188, 3.239, 3.682], [-1.595, 2.594, 4.615], [-1.594, 0.635, 4.615], [-7.965, 2.595, 4.596], [-7.989, 0.645, 4.576], [-4.786, 2.597, 4.6], [-4.768, 0.648, 4.56], [-4.726, 5.196, 6.388], [-8.066, 5.199, 6.429], [-7.971, 3.257, 6.426], [-4.778, 3.251, 6.437], [-1.588, 3.24, 6.476], [-1.572, 5.2, 6.494], [-6.378, 0.704, 7.079], [-9.543, 2.539, 7.302], [-3.194, 2.604, 7.368], [-3.185, 0.662, 7.372], [-6.382, 2.658, 7.409], [-0.032, 0.614, 7.453], [-6.386, 0.219, 8.859], [-3.313, 3.329, 9.183], [-9.189, 2.64, 9.21], [-2.926, 0.122, 9.285], [-0.324, 0.885, 10.012], [-7.385, 2.38, 10.111], [-5.049, 3.632, 10.161], [-2.756, 2.305, 10.89], [-0.28, 3.5, 10.866], [-5.056, 0.944, 10.989], [-7.588, 4.969, 11.01], [-1.552, 0.259, 12.329], [-6.365, 2.896, 12.48], [-8.77, 1.614, 12.424], [-3.952, 4.175, 12.542], [-1.572, 2.832, 13.24], [-8.773, 4.216, 13.254], [-6.364, 0.32, 13.297], [-3.976, 1.615, 13.294], [-2.745, 4.823, 14.865], [-0.386, 0.926, 14.816], [-5.163, 3.557, 14.857], [-7.57, 2.244, 14.846], [-5.155, 0.968, 15.659], [-2.754, 2.242, 15.652], [-7.562, 4.84, 15.649], [-0.383, 3.527, 15.647], [-3.969, 4.208, 17.225], [-1.566, 0.284, 17.246], [-6.362, 2.89, 17.244], [-8.766, 1.586, 17.254], [-6.369, 0.306, 18.024], [-3.937, 1.58, 18.043], [-8.75, 4.16, 18.049], [-1.581, 2.891, 18.07]]}}], "run_times": ["structure search with the learned potential PET-MAD, 3 runs (130 to 156 atoms): 429 to 873 s each on 16 vCPUs (AMD EPYC, Intel Xeon).", "r²SCAN relaxation in our DFT code (141 atoms): 308 s on 16 vCPUs (AMD EPYC).", "r²SCAN single point in our DFT code (141 atoms): 777 s on 16 vCPUs (AMD EPYC)."]}